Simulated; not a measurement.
{"series": "Core levels of the Cl-ended (100) faces of Si and Ge", "what_changes": "the share of Ge", "about": "These values are gathered from the members' own records, and the series may have further members that aren't given here. A pair of members is compared in the methods that have both. The methods disagree on it if two put it in opposite orders, each by more than any stated margin, and it's otherwise too close to tell if one is within that margin. Signs are counted likewise. A percentage is null where the mean size is within the margin. Agreement between methods doesn't show that they're right.", "quantities": [{"quantity": "Cl 2p3/2 binding energy from the clean face's vacuum level, in eV", "methods_and_checks": ["Plane-wave PAW DFT in VASP 6.6.1, as the difference of total energies with and without a core hole, corrected on a surface for the hole's periodic images. Each functional takes the same structure, which r²SCAN+rVV10 in our DFT code relaxed, mostly from a learned potential's proposal. Each element's binding energies are tied to one measured line, so the functionals' agreement on their size shows little, and it's their changes between members that test them. The runs have a frozen core, and on our test molecules r²SCAN's 2p shifts of Al, Si, P and S were on average 6 to 7% larger than all-electron PySCF's, by up to 0.6 eV, and some metals' were off by as large a share or more. A small shift whose initial- and final-state parts nearly cancel can be off by a larger one. A member with unlike atoms of an element gives the sort that its note names. Unless the quantity names an element, that atom can be of another element from one member to the next, as the one that binds comes first. Outside metals each face has its own zero, its vacuum level, so a change of binding energy between faces includes that of their potentials, and spectra wouldn't show it as it stands. Members can differ in their site and coverage, and their own records have the known errors."], "members": [{"member": "Si(100)-(2×1), with one Cl on each dimer atom", "note": "2p3/2 of Cl bonded to Si", "r²SCAN": 204.56, "HSE06": 204.56, "PBEsol": 204.49}, {"member": "Si₀.₅Ge₀.₅(100)-(2×1), with one Cl on each dimer atom", "note": "2p3/2 of Cl bonded to Ge", "r²SCAN": 204.16, "HSE06": 204.19, "PBEsol": 204.11}, {"member": "Ge(100)-(2×1), with one Cl on each dimer atom", "note": "2p3/2 of Cl bonded to Ge", "r²SCAN": 204.36, "HSE06": 204.37, "PBEsol": 204.3}], "agreement": {"margin": 0.1, "all methods": {"on_each_member's_sign": {"agree": 3, "disagree": 0}, "on_each_pair's_order": {"agree": 3, "disagree": 0}}, "HSE06 against r²SCAN": {"on_each_member's_sign": {"agree": 3, "disagree": 0}, "on_each_pair's_order": {"agree": 3, "disagree": 0}, "mean_difference": 0.0133, "mean_absolute_difference_as_percent_of_the_mean_size": 0.0, "mean_absolute_difference_in_changes_between_members_as_percent_of_their_mean_size": 7.5}, "PBEsol against r²SCAN": {"on_each_member's_sign": {"agree": 3, "disagree": 0}, "on_each_pair's_order": {"agree": 3, "disagree": 0}, "mean_difference": -0.06, "mean_absolute_difference_as_percent_of_the_mean_size": 0.0, "mean_absolute_difference_in_changes_between_members_as_percent_of_their_mean_size": 5.0}}}, {"quantity": "shift from the substrate's own line, of a top atom of the substrate's cation, metal or semiconductor, in eV", "methods_and_checks": ["Plane-wave PAW DFT in VASP 6.6.1, as the difference of total energies with and without a core hole, corrected on a surface for the hole's periodic images. Each functional takes the same structure, which r²SCAN+rVV10 in our DFT code relaxed, mostly from a learned potential's proposal. Each element's binding energies are tied to one measured line, so the functionals' agreement on their size shows little, and it's their changes between members that test them. The runs have a frozen core, and on our test molecules r²SCAN's 2p shifts of Al, Si, P and S were on average 6 to 7% larger than all-electron PySCF's, by up to 0.6 eV, and some metals' were off by as large a share or more. A small shift whose initial- and final-state parts nearly cancel can be off by a larger one. A member with unlike atoms of an element gives the sort that its note names. Unless the quantity names an element, that atom can be of another element from one member to the next, as the one that binds comes first. Outside metals each face has its own zero, its vacuum level, so a change of binding energy between faces includes that of their potentials, and spectra wouldn't show it as it stands. Members can differ in their site and coverage, and their own records have the known errors."], "members": [{"member": "Si(100)-(2×1), with one Cl on each dimer atom", "note": "2p3/2 of Si bonded to Cl and 3 Si", "r²SCAN": 0.87, "HSE06": 0.87, "PBEsol": 0.79}, {"member": "Si₀.₅Ge₀.₅(100)-(2×1), with one Cl on each dimer atom", "note": "2p3/2 of Si bonded to Cl and 3 Ge", "r²SCAN": 0.81, "HSE06": 0.8, "PBEsol": 0.73}, {"member": "Ge(100)-(2×1), with one Cl on each dimer atom", "note": "3d5/2 of Ge bonded to Cl and 3 Ge", "r²SCAN": 0.52, "HSE06": 0.53, "PBEsol": 0.48}], "agreement": {"margin": 0.1, "all methods": {"on_each_member's_sign": {"agree": 3, "disagree": 0}, "on_each_pair's_order": {"agree": 2, "disagree": 0, "too_close_to_tell": 1}}, "HSE06 against r²SCAN": {"on_each_member's_sign": {"agree": 3, "disagree": 0}, "on_each_pair's_order": {"agree": 2, "disagree": 0, "too_close_to_tell": 1}, "mean_difference": 0.0, "mean_absolute_difference_as_percent_of_the_mean_size": 0.9, "mean_absolute_difference_in_changes_between_members_as_percent_of_their_mean_size": 5.7}, "PBEsol against r²SCAN": {"on_each_member's_sign": {"agree": 3, "disagree": 0}, "on_each_pair's_order": {"agree": 2, "disagree": 0, "too_close_to_tell": 1}, "mean_difference": -0.0667, "mean_absolute_difference_as_percent_of_the_mean_size": 9.1, "mean_absolute_difference_in_changes_between_members_as_percent_of_their_mean_size": 11.4}}}]}